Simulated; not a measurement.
{"formula": "Ti5CoZn4", "space_group": "P4/mmm", "property": "relaxed structure and formation energy", "method": {"name": "r²SCAN", "program": "dft", "known_error": "On magnetic metals in our tests, it missed measured formation enthalpies by 0.08 eV per atom and volumes by 2% on average. Its competing phases and elements may have used any of our builds. Put on one zero, their energies agreed within 0.13 meV per atom in nine of ten, but about one magnetic run in fifty ended in another state."}, "notes": ["A learned potential took the relaxation's first steps, and DFT finished it. No distortion of lower symmetry was looked for, except any that an order of spins or orbitals brings, so the crystal may be unstable against one.", "The hull is built from a list of measured and predicted phases of these elements, in the same method. Most of those were relaxed by a learned potential and then loosely by DFT, which in a few left the potential's cell as it was.", "In our tests the cohesive energies of 22 transition metals missed by 0.4 eV per atom on average, and a compound carries its elements' errors in proportion.", "The states at the Fermi level are averaged over about 0.1 eV.", "A label such as Ti1 counts that element's sites, in the structure's order.", "The formation energy is relative to ω-Ti (lower in r²SCAN than its usual form), ferromagnetic fcc Co (lower in r²SCAN than its usual form) and hcp Zn.", "Our list of phases has no other structure of this formula, so none was compared.", "r²SCAN puts the magnetic metals Cr, Fe and Co too low in energy beside many of their compounds, so one that has been made can seem unstable, most of all where that element is among its competing phases. In our tests, the formation energies of CoSb, Co₂P, Zr₂Co, HfCo₂, FeGe, FeSi and Cr₃Si lay about 0.1 to 0.2 eV per atom above measured ones, but those of Pt's alloys with Cr or Fe (CrPt₃, FePt, FePt₃ and Fe₃Pt) lay about as far below.", "r²SCAN can give a metal moments that are too large, or that the real one lacks, and can choose the wrong order."], "values": {"formation_energy_eV_per_atom": -0.264, "energy_above_hull_meV_per_atom": 28, "cohesive_energy_eV_per_atom": 3.67, "band_gap_eV": 0.0, "states_at_fermi_level_per_eV_per_atom": 0.43, "unenhanced_sommerfeld_coefficient_mJ_per_K2_per_mol_of_atoms": 1.02, "density_g_per_cm3": 6.18, "volume_Å3_per_atom": 15.05, "magnetic_order": "ferrimagnetic", "kind_of_order_is_decided_in_this_method": true, "net_moment_μB_per_formula_unit": 1.52, "dimensions_of_bonding": 3, "is_polar": false, "nearest_neighbours_Å": {"Ti–Co": 2.57, "Ti–Zn": 2.72}, "neighbours": {"Ti1": "8 Zn at 2.75 Å and 4 Ti at 2.97 Å [cuboctahedron]", "Ti2": "8 Zn (4 at 2.74 and 4 at 2.75 Å) and 6 Ti (4 at 2.97, 1 at 3.47 and 1 at 3.55 Å)", "Ti3": "4 Co at 2.57 Å, 4 Zn at 2.72 Å and 6 Ti (1 at 2.96, 4 at 2.97 and 1 at 3.47 Å)", "Co": "8 Ti at 2.57 Å and 4 Co at 2.97 Å", "Zn1": "8 Ti at 2.75 Å and 4 Zn at 2.97 Å [cuboctahedron]", "Zn2": "8 Ti (4 at 2.72 and 4 at 2.74 Å) and 4 Zn at 2.97 Å"}, "shortest_distances_of_other_pairs_Å": {"Co–Zn": 3.2}, "lowest_mixture_of_other_formulas": [{"formula": "TiZn", "space_group": "P4/mmm", "share_of_atoms": 0.8, "formation_energy_eV_per_atom": -0.263, "structure_is_by_analogy": true}, {"formula": "TiCo", "space_group": "Pm-3m", "share_of_atoms": 0.2, "formation_energy_eV_per_atom": -0.408, "structure_is_from": "the Materials Project"}], "energy_above_that_mixture_meV_per_atom": 28}, "structure": {"cell": {"a": 2.975, "c": 17.002}, "sites": [["Ti", "1a", 0, 0, 0], ["Ti", "2g", 0, 0, 0.2087], ["Ti", "2g", 0, 0, 0.4129], ["Co", "1d", 0.5, 0.5, 0.5], ["Zn", "2h", 0.5, 0.5, 0.1045], ["Zn", "2h", 0.5, 0.5, 0.3118]], "relaxed_in": "r²SCAN", "before_relaxation": {"source": "a calculated one from the Alexandria database", "space_group": "P4/mmm", "cell": {"a": 3.072, "c": 15.933}, "sites": [["Ti", "1a", 0, 0, 0], ["Ti", "2g", 0, 0, 0.2054], ["Ti", "2g", 0, 0, 0.4107], ["Co", "1d", 0.5, 0.5, 0.5], ["Zn", "2h", 0.5, 0.5, 0.1025], ["Zn", "2h", 0.5, 0.5, 0.3078]]}}, "run_times": {"relaxation_and_ground_state": ["The learned potential PET-OMat, first guess at the structure, which DFT may not use (10 atoms): 8 s on 4 vCPUs (Intel Xeon).", "r²SCAN single point (10 atoms, 64 k-points, spin-polarised): 2.4 min on 4 vCPUs (AMD EPYC).", "r²SCAN relaxation, 2 runs (10 atoms, spin-polarised): 16 s (324 k-points, 5 steps) and 27 s (288 k-points, 9 steps) on 16 vCPUs (AMD EPYC).", "r²SCAN single point, 9 runs (10 atoms): from 10 s (196 k-points, light settings) to 37 s (576 k-points, spin-polarised) on 4 vCPUs (AMD EPYC), summing to 2.9 min.", "r²SCAN single point, 4 runs (20 atoms, spin-polarised, light settings): from 20 s (98 k-points) to 38 s (100 k-points) on 16 vCPUs, summing to 1.9 min.", "r²SCAN single point with band energies (10 atoms, 576 k-points, bands at 169 k-points, spin-polarised): 14 s on 16 vCPUs (AMD EPYC).", "Together these used 68 vCPU-minutes."]}}